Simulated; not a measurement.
{"formula": "AgAu5", "space_group": "Cmmm", "property": "Mössbauer parameters", "of": {"nucleus": "197Au"}, "method": {"name": "r²SCAN", "program": "dft", "known_error": "Those of linear gold(I) were 11 to 38% too small, and those of square-planar gold(III) up to 1.9 mm/s off, most of all where the measured one is near zero."}, "notes": ["Spin–orbit coupling is left out, which can move the gradients at and beside Au. In our tests it moved some heavy elements' by next to nothing, and Bi's in Bi₂Se₃ by over half."], "caution": "Some of these results are doubtful; see the notes after them.", "values": {"sites": {"Au1": {"isomer_shift_mm_per_s": null, "quadrupole_splitting_mm_per_s": -0.43, "Vzz_1e21_V_per_m2": -4.08, "asymmetry": 0.04, "Vzz_axis": "along b"}, "Au2": {"isomer_shift_mm_per_s": null, "quadrupole_splitting_mm_per_s": -0.26, "Vzz_1e21_V_per_m2": -2.43, "asymmetry": 0.22, "Vzz_axis": "along c"}, "Au3": {"isomer_shift_mm_per_s": null, "quadrupole_splitting_mm_per_s": -0.23, "Vzz_1e21_V_per_m2": -2.14, "asymmetry": 0.13, "Vzz_axis": "along a"}}}, "structure": {"cell": {"a": 4.081, "b": 12.5, "c": 4.109}, "sites": [["Ag", "2a", 0, 0, 0], ["Au", "2c", 0.5, 0, 0.5], ["Au", "4i", 0, 0.3344, 0], ["Au", "4j", 0, 0.1663, 0.5]], "relaxed_in": "r²SCAN", "starting_structure": "a calculated one from the Alexandria database"}, "ground_state": {"method": "r²SCAN", "program": "dft", "energy_above_hull_meV_per_atom": 2, "magnetic_order": "none"}, "notes_on_the_results": {"notes": ["The parameters are for atoms at rest. Velocities are for the γ ray of 77.3 keV. The splitting has the sign of eQVzz, for the ground level's tabulated quadrupole moment Q of +547 mb (Stone, IAEA, INDC(NDS)-0833, 2021). A site's number counts its element's sites in the structure's order.", "At Au1 the isomer shift comes out as −0.27 mm/s.", "At Au1, a coarser mesh of k-points changes the quadrupole splitting by 0.03 mm/s.", "At Au2 the isomer shift comes out as −0.51 mm/s.", "At Au2, a coarser mesh of k-points changes the quadrupole splitting by 0.04 mm/s.", "At Au3 the isomer shift comes out as −0.50 mm/s.", "At Au3, a coarser mesh of k-points changes the quadrupole splitting by 0.03 mm/s.", "By Löwdin's projections in the DFT code, Au1's d orbitals hold 9.79 electrons, and dxy + dx²−y² − (dxz + dyz)/2 − dz² is +0.01, with z along the axis of Vzz; Au2's d orbitals hold 9.78 electrons, and dxy + dx²−y² − (dxz + dyz)/2 − dz² is +0.01, with z along the axis of Vzz; Au3's d orbitals hold 9.78 electrons, and dxy + dx²−y² − (dxz + dyz)/2 − dz² is +0.01, with z along the axis of Vzz. These counts move charge from anions to cations, so they compare only between sites with like neighbours, and to about 0.03 electron. A positive imbalance makes Vzz more positive, but uneven p orbitals, which aren't counted, often outweigh it.", "The isomer shift is against a source in Pt, from the density at the nucleus by a straight line that is fitted to the measured shifts of 12 sites. It misses those by nearly a fifth of their range, so the shift isn't given as a value."]}, "run_times": {"this_property": ["r²SCAN single point with electric field gradients (6 atoms, 3,900 k-points): 1.7 min on 4 vCPUs (Intel Xeon).", "r²SCAN single point with electric field gradients on a coarser k-mesh as a check (6 atoms, 1,920 k-points): 43 s on 4 vCPUs (Intel Xeon).", "r²SCAN single point (6 atoms, 768 k-points): 16 s on 4 vCPUs (AMD EPYC).", "Together these used 11 vCPU-minutes."]}}